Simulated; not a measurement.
{"formula": "BaEr2CuO5", "space_group": "Pnma", "property": "relaxed structure and ground state", "method": {"name": "PBE+D3", "program": "our DFT code", "in_general": "The crystal is relaxed with density functional theory in our DFT code, a plane-wave PAW code, using PBE+D3, with spin. That is PBE, a GGA functional, with the D3(BJ) correction for dispersion forces. DFT starts from a learned potential's guess (PET-MAD or PET-OMat) where that lies near the starting structure, and from the starting structure too where the guess goes far. A few collinear magnetic orders are tried wherever a moment survives, and the relaxation keeps the starting symmetry unless such an order lowers it. All this is at 0 K, for perfectly ordered crystals, without zero-point energy, spin–orbit coupling or a Hubbard U.", "caveats": ["Holding 4f in the core can leave false steps in formation energy against La and Lu, which keep it in the valence. We haven't measured them in PBE+D3. A frozen 4f shell overstates the lanthanides' contraction. In our r²SCAN tests against measured cells, insulators' volumes were typically 2% too large with Pr or Nd and 1 to 2% too small with Dy to Tm, against 0.5% too large with Y, La or Lu.", "Our PAW files hold the 4f electrons of Er in the core, as those of a trivalent ion, so its 4f moments and levels are left out unless a method treats that shell by name."]}, "notes": ["Er is calculated as trivalent, with its 4f electrons held in the core, so their moment and levels are left out. Its PAW file is pslibrary's, regenerated by Quantum ESPRESSO 7.5's atomic code with an added f projector that was set by agreement with VASP.", "Holding 4f in the core can leave false steps in formation energy against La and Lu, which keep it in the valence. We haven't measured them in PBE+D3. A frozen 4f shell overstates the lanthanides' contraction. In our r²SCAN tests against measured cells, insulators' volumes were typically 2% too large with Pr or Nd and 1 to 2% too small with Dy to Tm, against 0.5% too large with Y, La or Lu."], "values": {"volume_Å3_per_atom": 13.36, "density_g_per_cm3": 8.5, "formation_energy_eV_per_atom": -2.803, "band_gap_eV": 0.85, "least_direct_gap_eV": 0.85, "magnetic_order_without_4f_moments": "antiferromagnetic", "net_spin_moment_without_4f_moments_μB_per_formula_unit": 0.0, "largest_atomic_spin_moment_without_4f_moments_μB": 0.54}, "structure": {"cell": {"a": 12.066, "b": 5.621, "c": 7.092}, "sites": [["Ba", "4c", 0.0951, 0.25, 0.0701], ["Er", "4c", 0.2123, 0.25, 0.6153], ["Er", "4c", 0.4258, 0.25, 0.8977], ["Cu", "4c", 0.3392, 0.25, 0.2837], ["O", "4c", 0.4, 0.25, 0.5838], ["O", "8d", 0.0671, -0.0047, 0.6629], ["O", "8d", 0.2272, 0.0026, 0.3576]], "relaxed_in": "PBE+D3", "starting_structure": "a measured one from the Crystallography Open Database", "before_relaxation": {"space_group": "Pnma", "cell": {"a": 12.12, "b": 5.613, "c": 7.093}, "sites": [["Ba", "4c", 0.096, 0.25, 0.0719], ["Er", "4c", 0.2113, 0.25, 0.6164], ["Er", "4c", 0.427, 0.25, 0.8973], ["Cu", "4c", 0.3408, 0.25, 0.284], ["O", "4c", 0.4084, 0.25, 0.5609], ["O", "8d", 0.0834, 0.0063, 0.6685], ["O", "8d", 0.2197, 0.0004, 0.3371]]}}, "measured": ["Measured at an unlisted temperature: a = 12.120 Å, b = 5.613 Å and c = 7.093 Å (Kan et al., Journal of the European Ceramic Society 21, 2593, 2001; COD 1526526). The relaxed volume is 0.3% smaller. In the measured cell, the relaxed fractional coordinates put every atom within 0.22 Å of its measured place. One Ba atom's 5 nearest O in the measured crystal lie at a mean of 2.73 Å, and in the relaxed one the same atoms lie at a mean of 2.82 Å. Either the calculation or the measurement may be at fault, since published coordinates are often much less sure than the cell."], "notes_on_the_results": {"notes": ["Relaxed BaEr₂CuO₅: space group Pnma, 36 atoms in the primitive cell, 13.36 Å³ per atom, 8.50 g/cm³", "Neighbours: Ba has 11 O at 2.60 to 3.24 Å and 2 Cu at 3.26 and 3.31 Å. Er1 has 7 O at 2.28 to 2.35 Å. Er2 has 7 O at 2.25 to 2.35 Å and 1 Cu at 2.93 Å. Cu has 5 O (2 at 1.98, 2 at 2.01 and 1 at 2.25 Å) and 2 Er at 2.81 and 2.93 Å [CuO₅ square pyramid]. O1 has 2 Er at 2.25 and 2.28 Å, 1 Cu at 2.25 Å and 3 Ba (1 at 2.60 and 2 at 2.81 Å). O2 and O3 have 1 Cu at 1.98 to 2.01 Å, 3 Er at 2.27 to 2.35 Å and 2 Ba at 2.94 to 3.24 Å. The shortest Er–Er distance is 3.26 Å, Ba–Er 3.52 Å and Ba–Ba 3.76 Å.", "DFT ends in this structure both from the starting structure and from a learned potential's guess.", "Formation energy: −2.803 eV per atom, from bcc Ba (space group Im-3m), hcp Er (space group P6_3/mmc), fcc Cu (space group Fm-3m) and O₂ molecules.", "Magnetism: antiferromagnetic, with no net moment. Spins are opposed in half of the Cu–Cu pairs at 5.01 Å and in all at 5.62 Å. The spins form alternating (011) layers, 4.4 Å apart. The moments within atomic spheres, whose radii are about 0.4 of each atom's shortest bond and so grow with it, are Cu ±0.54, O2 ±0.08, O3 ±0.09 μB. Er's 4f moment is left out, since its 4f electrons are held in the core.", "This is the lowest state found from 14 collinear starts. On the structure relaxed from parallel spins, rougher runs with fewer k-points give the states these energies in meV per Cu, by the share of Cu–Cu pairs that are opposed: this order (half at 5.01 Å, half at 5.69 Å, none at 6.05 Å and all at 7.09 Å), −20; half at 5.01 Å, half at 5.69 Å, none at 6.05 Å and none at 7.09 Å, −20; none at 5.01 Å, all at 5.69 Å, all at 6.05 Å and none at 7.09 Å, −16.3; half at 5.01 Å, half at 5.69 Å, half at 6.05 Å and all at 7.09 Å, −14.5; all at 5.01 Å, none at 5.69 Å, all at 6.05 Å and none at 7.09 Å, −13.5; parallel, 0. With the full k-points, and relaxed only where that promised a gain, this state lies 21 meV per Cu below parallel spins. Relaxing this order promised next to no gain, so its structure is the one to which the parallel start relaxed. The list leaves out further states, from −14.5 up.", "Band gap (PBE+D3): 0.85 eV, direct. That is in the zone of the magnetic cell, which is twice as large as the crystal's primitive cell and folds its bands."]}, "run_times": {"this_calculation": ["The learned potential PET-OMat, first guess at the structure, which DFT may not use (36 atoms): 9 s on 4 vCPUs (Intel Xeon).", "Our DFT code, PBE+D3 single point, 12 runs (36 atoms): from 31 s (24 k-points, light settings) to 2.5 min (24 k-points, spin-polarised, light settings) on 4 vCPUs (Intel Xeon), summing to 19 min.", "Our DFT code, PBE+D3 single point, 13 runs (spin-polarised): from 22 s (72 atoms, 12 k-points, light settings) to 2.0 min (72 atoms, 48 k-points) on 16 vCPUs, summing to 9.2 min.", "Our DFT code, PBE+D3 relaxation, 2 runs (36 atoms, spin-polarised, 7 steps): 86 s (48 k-points) and 3.2 min (24 k-points) on 16 vCPUs.", "Our DFT code, PBE+D3 single point with band energies, 3 runs (72 atoms, 48 k-points, spin-polarised): from 2.5 min (bands at 10 k-points) to 6.9 min (bands at 47 k-points) on 16 vCPUs (AMD EPYC), summing to 14 min.", "s-dftd3, D3 dispersion energies at several volumes (36 atoms): 1 s on 4 vCPUs (AMD EPYC).", "Together these used 8.6 vCPU-hours."]}}